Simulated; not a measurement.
{"formula": "Rb3NaU3Te8", "space_group": "R-3m", "property": "magnetic ordering temperature, exchange couplings and magnons", "method": {"name": "r²SCAN+rVV10 fit to collinear orders' energies, with a classical Monte Carlo", "program": "The DFT code and UppASD 6.0.2", "known_error": "Our tests had too few crystals with such spins to give its error."}, "notes": ["These values belong to the calculated collinear order, which may well not be the real one, and another order would have others.", "The couplings are from the energies of collinear orders, with the relaxed crystal held. 11 runs were made, in cells of up to 30 atoms. The k-meshes have 18 to 50 points.", "The Curie–Weiss temperature is much rougher than an ordering temperature, and can have the wrong sign where couplings compete.", "With the same couplings, quantum spins S would have mean-field and Curie–Weiss temperatures (S + 1)/S times as large as these classical ones.", "The remaining notes are on the crystal's structure and ground state.", "A partly filled 5f shell has several states in r²SCAN, and a calculation can end in one that is up to 0.1 eV per atom above the lowest, with another gap and another ranking of the magnetic orders.", "The ground state's moments on uranium are the spins alone, without the orbital moments that spin–orbit coupling brings. The real moments on uranium, and their order, may be quite different, or they may vanish.", "r²SCAN+rVV10 can choose the wrong magnetic order, or give one to a crystal that really has none."], "caution": "Some of these results are doubtful; see the notes after them.", "structure": {"cell": {"a": 9.013, "c": 25.216}, "sites": [["Rb", "9d", 0.5, 0, 0.5], ["Na", "3a", 0, 0, 0], ["U", "9e", 0.5, 0, 0], ["Te", "6c", 0, 0, 0.2649], ["Te", "18h", 0.1561, 0.8439, 0.5991]], "relaxed_in": "r²SCAN+rVV10", "starting_structure": "a calculated one from the Alexandria database"}, "values": {"neel_temperature_K": null}, "ground_state": {"method": "r²SCAN+rVV10", "program": "dft", "energy_above_hull_meV_per_atom": 36, "magnetic_order": "antiferromagnetic", "kind_of_order_is_decided_in_this_method": false}, "notes_on_the_results": {"notes": ["The fit is too poor for any of the figures below to be given as a value. Such a misfit comes from couplings of more than two spins, from orbitals that are filled differently in different orders, or from longer couplings than could be fitted.", "They are fitted to E = −Σ J e·e over pairs of unit vectors, so a positive J favours parallel spins. There are 5 couplings, out to 9.0 Å, which take in those of longer bonds. Of the couplings, 3 are too small to tell from none, and taken as none. The fit misses the energies by 2.0 meV per spin, where those energies span 32 meV per spin. The spins are U 2.0 μB, by the orders' net moments. Spin–orbit coupling is left out, and the functional describes the f moments of U badly, so what follows may be far from the truth.", "The chief couplings in meV, each with the first atom's number of such neighbours: U–U +11.2 (4 at 4.51 Å), −3.0 (2 at 9.01 Å).", "All of one atom's couplings add up to: U +38.8 meV.", "In the model this order is stable against every small turn, so no spiral, canting or other order lies lower.", "In a classical Monte Carlo (UppASD) it orders at 39 K, against 150 K in mean field. In one direction its order has next to no stiffness, since its layers or chains are hardly coupled or since couplings cancel, and a lone layer or chain of such spins never quite orders. So the Monte Carlo's figure is only an estimate: the temperature at which the order spreads across the finite sample that was simulated, or across one of its layers. Whether and where the real crystal orders would depend on its anisotropy and on quantum fluctuations, which are left out. The Curie–Weiss temperature is +150 K for these classical spins.", "Magnons, by UppASD's linear spin-wave theory without anisotropy: their band is 67 meV wide, and the long waves depend too much on distant couplings to be settled.", "The remaining notes are on the crystal's structure and ground state.", "The magnetic order is undecided, since the lowest states are too close to rank with confidence.", "The ground state's band edges weren't searched for again with spin–orbit coupling, so its gap with that may be too wide.", "In r²SCAN+rVV10, a gap as narrow as this crystal's is often half the real one, or less."]}, "run_times": {"this_property": ["r²SCAN+rVV10 single point, 11 runs (spin-polarised): from 23 s (30 atoms, 25 k-points) to 2.7 min (30 atoms, 18 k-points) on 16 vCPUs (Intel Xeon), summing to 13 min.", "UppASD, classical Heisenberg Monte Carlo temperature scan with the model's ground state and spin waves (6 spins and 18 couplings per cell, supercells of some thousands of spins): 39 s on 16 vCPUs (AMD EPYC).", "Together these used 3.7 vCPU-hours."]}}